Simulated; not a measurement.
{"formula": "Zr4NiSn", "space_group": "P4/mcc", "property": "Bader charges", "method": {"name": "r²SCAN, with Bader's analysis of the density", "program": "our DFT code", "known_error": "In our tests on over 100 crystals, our DFT code's and VASP's mean charges of an element differed by 0.01 e in the median, and by about 0.3 e at most, in perchlorates, where our DFT code's match a calculation with all the electrons."}, "notes": ["A Bader charge is not an oxidation state: in a salt it's usually smaller, and in an alloy it also counts how the atoms share the space.", "Our own script averages the atoms' charges, and gives any maximum of the density on a bond between two like atoms of a non-metal or metalloid to those atoms.", "Electrons between the atoms, as in an electride, count as an atom's unless the density has a maximum there.", "The values leave out spin–orbit coupling."], "caution": "The crystal's structure or ground state is in some doubt; see the notes after the results.", "structure": {"cell": {"a": 6.693, "c": 5.593}, "sites": [["Zr", "8m", 0.1412, 0.3246, 0], ["Ni", "2a", 0, 0, 0.25], ["Sn", "2c", 0.5, 0.5, 0.25]], "relaxed_in": "r²SCAN", "starting_structure": "a calculated one from the Alexandria database"}, "values": {"mean_charges_e": {"Zr": 0.81, "Ni": -1.84, "Sn": -1.42}, "mean_basin_volumes_Å3": {"Zr": 19.4, "Ni": 20.5, "Sn": 27.0}}, "ground_state": {"method": "r²SCAN", "program": "our DFT code", "energy_above_hull_meV_per_atom": 87, "magnetic_order": "ferromagnetic", "kind_of_order_is_decided_in_this_method": false}, "notes_on_the_results": {"notes": ["The remaining notes are on the crystal's structure and ground state.", "The magnetic order is undecided, since the lowest states are too close to rank with confidence. DFT often gives a metal weak moments that the real one lacks, so this one's may not be real."]}, "run_times": {"this_property": ["Our DFT code, r²SCAN single point with Bader charges (12 atoms, 360 k-points, spin-polarised): 48 s on 16 vCPUs (AMD EPYC)."]}}